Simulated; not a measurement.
{"film": "amorphous In–Ti oxide (In:Ti = 5:1)", "defect": "one added H", "series": "Added H atoms in amorphous In–Ti oxide (In:Ti = 5:1), from site to site", "method": "Plane-wave PAW DFT in our DFT code, at the one k-point (¼, ¼, ¼) and at the film's own fixed lattice. r²SCAN found the structures, with the middle of a smooth cutoff at 330 eV in the searches and then at 540 eV. HSE06, DD-PBE0 and HISS are single points at those structures, at 510 eV. DD-PBE0 has 1/ε∞ = 0.24 of exact exchange, by the film's calculated ε∞, and HISS is a double range-separated hybrid. An even number of electrons was relaxed without spin, and then tested for a lower magnetic state in r²SCAN, but in the hybrids' single points only at saddles with a narrow gap, and where Ti has about a fifth or more of r²SCAN's highest filled level. \"HSE06, relaxed\" is no single point, but has each structure converged again in HSE06. At each charge DFT relaxed starting structures about the site, and for a full shell that stayed there a learned potential proposed more. The lowest form at the site was taken, which needn't be the lowest in the cell. Where hops were searched, it then settled, step by step, into any lower minimum that it reaches with its electrons kept, either over less than 0.2 eV or, if that minimum is no hop away, by a way no higher than its lowest hop. Values are for the settled form unless they say otherwise. No search was made for single electrons on one or two Ti ions, which r²SCAN may not hold. H was searched throughout one sphere, of radius 3.5 Å about an O, so its forms lie at different places. At +1 it's a hydroxyl. At −1 it was searched as H⁻ on metal, and separately as a hydroxyl beside two electrons that metals trap within 4.2 Å of the H, and a level takes the lower of those in each method unless it says otherwise. That second search mostly began by drawing two metals together as the O between them made way, or by making room for a lone pair on any Sn, Sb or Ge. It had no learned potential, hops or settling, so how fast its form arises is unknown, and charge 0 wasn't started from it. A hop moves an O or H by over 1.5 Å to another site, or changes what an H is bonded to. It keeps any trapped electrons at every minimum and saddle on its way, and in r²SCAN has a barrier back of at least 0.15 eV. Its barrier is r²SCAN's highest saddle over the start, with no zero-point energy or correction for images. Where it has several, those within 0.1 eV of that one were tested too, and some lower ones, as where its prefactor is large. Its rate adds the waiting time over any of them that lengthens the wait by a quarter or more in some method. An untested one may still be the slowest. A rate is along that one way, and counts no time in any minimum but the start. A hop's end may fall further. A single hop may be undone, so these aren't the activation energies of diffusion. Climbing-image nudged elastic bands (NEBs) ran towards the likeliest neighbouring minima. A saddle was sought at each hump, and any that converged was relaxed down both sides, until saddles, or NEBs with no hump, joined the two ends, or a few rounds had run. The lowest hops found are given, with each sort of end in turn. Rates are from harmonic transition-state theory with quantum modes and no thermal expansion, times Skodje and Truhlar's tunnelling factor for a parabolic barrier. A prefactor is one saddle's rate divided by exp(−barrier/kT), so it includes the zero-point energy, which the barrier leaves out. Every method's rate has r²SCAN's prefactor, in which any other mode within 15 cm⁻¹ of zero counts as 15. The modes are the whole cell's, at the lower cutoff. Structures and charges are r²SCAN's. A metal counts as bonded to O and to H within 2.65 and 2.45 Å for In and 2.55 and 2.3 Å for Ti. A bond to O is broken or made if it passes that by 0.15 Å on both sides. Coordinates are in Å from the O, the vacant site, the H or the middle of two H.", "film's_making": "The film is modelled by 6 cubic and periodic cells of 155 atoms, with no surface and no hydrogen of their own. They're fully oxidised (In at +3, Ti at +4), so no cation dopes them, and they have no carriers. A learned potential cooled each from a melt, at 30 K/ps from 1,900 to 700 K, at no pressure. Its cations began mixed at random, and cells so small can't show whether they would separate. 1 more of this film's cells was dropped for beginning to crystallise. r²SCAN relaxed the cells to zero pressure, though a cube keeps a shear stress, mostly of 1 to 2 GPa, and aged them: it put a vacancy (neutral, and +2) or a proton at each O, or a hydride beside each metal atom, relaxed, undid that and relaxed again, and kept forms that were over 0.04 eV lower with no O–O or metal–metal bond. A wider search can still find lower ones. A sputtered or ALD film isn't made so, and its structure may differ.", "known_errors": "A random sample of defects was repeated, across some tens of amorphous oxides of In or Sn with various other cations. At the same structures, 55 r²SCAN barriers differed in VASP by 0.04 eV (root mean square; 5% of their mean). Against the RPA at the same structures, 227 barriers differed by 14% of their mean in r²SCAN, 8% in HSE06, 7% in DD-PBE0 and 18% in HISS (root mean squares). On average r²SCAN's were 7% lower, and HISS's 7% higher. The following tests are of the same methods in amorphous In–Ga–Zn oxides, and not in this film. At 34 sites r²SCAN's search was repeated with twice the effort and another seed. Of their 50 lowest barriers, 37 stayed within 0.05 eV. The rest moved by a median of 24%, and three several-fold, mostly as the defect began in another form. At the full cutoff and with opposite finite differences, 12 hops' r²SCAN prefactors moved by 0.08 of a decade (root mean square; 20%), but the harmonic approximation itself wasn't tested. Converged again in cells eight times as large, in r²SCAN at the lower cutoff, 61 barriers moved by 0.10 eV (root mean square; 12% of their mean), and most where the defect rearranges the film widely. Nine more had saddles whose filled level lay over r²SCAN's conduction edge or within 0.3 eV of it, and at least four of those ionised. Even with their electrons kept at the defect, the nine fell by 25% on average (17% in HSE06 at those structures), and two by over 75%. ", "lab_check": "Nothing that this method gives for defects in this film has been checked against measurements. Against six measured amorphous oxides with Sn or Mg, HSE06's gaps were on average 31% too narrow, and HISS's and DD-PBE0's 12 and 15% off (root mean squares). What follows is of the same method in oxides of In, Ga and Zn alone. We found no measurement of single hops in a film, or of H⁻'s, so only H⁺'s long-range diffusion was tested. For H⁺ in crystalline In₂O₃, HSE06's diffusivity at 450 °C was 6 times the measured one, within our bar of 30 times, but its activation energy was 44% (0.21 eV) too high, which misses our bar of 25%. In amorphous InGaZnO₄, HSE06's diffusivity (a geometric mean of eight cells) was off from four measured ones by a factor of 12 (from the logarithms' root mean square), within the bar of 30, being about 12 times too low at 100 °C and 19 times too high at 400. Its activation energy was 54% (0.44 eV) over the slope through those four, which misses the bar of 25%, and the other methods' were 46 to 68% over. The search was widened after the first comparison, in which HSE06 had a factor of 14 and 61%. The four are from one study, by way of a later paper's figure, of films rich in H whose ratio we took to be 1:1:1, and don't lie on one line: deuterium's slope up to 200 °C is 0.89 eV, and H's from 300 °C is 1.29. In crystalline ZnO, where we set no bar as measured slopes disagree, HSE06's diffusivity at 300 °C was about 85 times two measured ones, which traps may lower. Models of films' anneals and transistors' drift that were built on like calculations have missed their tests against measurements.", "cell": {"atoms": "In50 Ti10 O95", "side_Å": 12.6, "film's_density_g/cm³": 6.37}, "site": "cell 4, site 104, an O that was chosen at random, apart from its cell's others", "charges": [{"charge": "+1", "start": {"hydrogen_is": "a hydroxyl", "hydrogen": [{"nearest_O_Å": 0.993, "next_O_Å": 1.65, "between_those_O_Å": 2.59, "nearest_O's_metals": "In at 2.19 Å (6 O), In at 2.25 Å (6 O), In at 2.35 Å (6 O)", "Bader_charge_e": 0.61}]}, "search": "63 relaxations at neighbouring places, 83 NEBs and 87 saddles", "hops": [{"hop": "the proton moves to another O", "saddles_on_the_way": 1, "at_the_highest": "H turns on its O", "H_moves_Å": [2.89], "film's_change": {"furthest_move": "In by 0.53 Å", "move_over_0.5_Å": "1 In", "bonds_broken": "2 In–O", "bonds_made": "1 In–O"}, "saddle": {"its_unstable_mode_moves_most": "H", "hydrogen": [{"nearest_O_Å": 0.963, "next_O_Å": 2.22, "between_those_O_Å": 3.12, "nearest_O's_metals": "Ti at 1.96 Å (6 O), In at 2.19 Å (5 O)", "Bader_charge_e": 0.53}], "atoms_within_3.5_Å_of_the_moving_H_xyz": "H 0.00 0.00 0.00; O 0.75 0.58 0.18; O -2.12 -0.50 -0.44; In -1.23 -1.58 1.07; Ti 0.58 1.67 -1.44; O 0.80 -0.17 -2.32; O -1.26 1.55 -1.73; O 0.33 -1.07 2.42; In 2.07 -0.07 1.80; O -1.22 1.76 1.84; O 0.32 -2.82 0.20; In -1.36 -0.75 -2.41; O 0.31 3.18 -0.31; In -2.97 1.44 -0.39; O 3.20 -0.88 0.21; In 2.96 -0.10 -1.77; O 2.57 1.99 -1.29", "imaginary_wavenumber_cm⁻¹": 499}, "end": {"hydrogen_is": "a hydroxyl", "hydrogen": [{"nearest_O_Å": 0.981, "next_O_Å": 1.79, "between_those_O_Å": 2.49, "nearest_O's_metals": "Ti at 2.03 Å (6 O), In at 2.32 Å (5 O), In at 2.32 Å (6 O)", "Bader_charge_e": 0.59}]}, "end_over_the_start_eV": {"r²SCAN": 0.69, "HSE06": 0.68, "DD-PBE0": 0.69, "HISS": 0.71, "HSE06, relaxed": 0.71}, "barrier_eV": {"r²SCAN": 1.36, "HSE06": 1.28, "DD-PBE0": 1.29, "HISS": 1.24, "HSE06, relaxed": 1.3}, "barrier's_range_across_methods": {"eV": 0.12, "percent_of_their_mean": 9}, "zero-point_change_eV": -0.02, "rates": {"100 °C": {"prefactor_THz": 170.0, "log10_of_the_rate_per_second": {"r²SCAN": -4.1, "HSE06": -3.0, "DD-PBE0": -3.2, "HISS": -2.5, "HSE06, relaxed": -3.4}, "range_in_decades": 1.6, "H's_rate_over_D's": 1.4}, "250 °C": {"prefactor_THz": 180.0, "log10_of_the_rate_per_second": {"r²SCAN": 1.2, "HSE06": 2.0, "DD-PBE0": 1.9, "HISS": 2.3, "HSE06, relaxed": 1.7}, "range_in_decades": 1.1, "H's_rate_over_D's": 1.3}, "400 °C": {"prefactor_THz": 200.0, "log10_of_the_rate_per_second": {"r²SCAN": 4.1, "HSE06": 4.7, "DD-PBE0": 4.6, "HISS": 5.0, "HSE06, relaxed": 4.5}, "range_in_decades": 0.9, "H's_rate_over_D's": 1.3}}}, {"hop": "the proton moves to another O", "saddles_on_the_way": 2, "H_moves_Å": [1.66], "film's_change": {"furthest_move": "Ti by 1.49 Å", "move_over_0.5_Å": "1 Ti, 10 O and 3 In", "bonds_broken": "10 In–O and 3 Ti–O", "bonds_made": "7 In–O and 3 Ti–O"}, "saddle": {"its_unstable_mode_moves_most": "Ti", "hydrogen": [{"nearest_O_Å": 1.008, "next_O_Å": 1.56, "between_those_O_Å": 2.53, "nearest_O's_metals": "Ti at 2.04 Å (5 O), In at 2.17 Å (6 O), In at 2.48 Å (6 O)", "Bader_charge_e": 0.59}], "moving_O's_metals": "In at 2.12 Å (5 O), In at 2.19 Å (7 O), In at 2.30 Å (6 O)", "atoms_within_3.5_Å_of_the_moving_O_xyz": "O 0.00 0.00 0.00; In -1.89 0.28 -0.92; In 1.35 1.61 0.62; In 1.40 -0.60 -1.72; Ti -0.76 -0.71 2.50; O -0.01 0.89 2.75; O 0.36 1.09 -2.67; O 2.51 -0.14 1.46; O 2.60 1.07 -1.21; O -2.49 1.78 0.56; O -2.54 -1.70 -0.66; In 2.03 -2.18 1.23; O 0.31 -2.25 -2.47; O -2.44 0.11 2.33; O -0.41 2.98 1.62; O 0.41 -3.38 0.58; O 0.47 -1.96 2.82; O 2.47 -2.26 -0.90", "imaginary_wavenumber_cm⁻¹": 62}, "end": {"hydrogen_is": "a hydroxyl", "hydrogen": [{"nearest_O_Å": 0.99, "next_O_Å": 1.64, "between_those_O_Å": 2.58, "nearest_O's_metals": "In at 2.18 Å (6 O), In at 2.18 Å (5 O), In at 2.44 Å (6 O)", "Bader_charge_e": 0.57}]}, "end_over_the_start_eV": {"r²SCAN": 1.36, "HSE06": 1.24, "DD-PBE0": 1.26, "HISS": 1.26, "HSE06, relaxed": 1.25}, "barrier_eV": {"r²SCAN": 1.72, "HSE06": 1.7, "DD-PBE0": 1.71, "HISS": 1.79}, "barrier's_range_across_methods": {"eV": 0.09, "percent_of_their_mean": 5}, "zero-point_change_eV": 0.02, "rates": {"100 °C": {"prefactor_THz": 14.0, "log10_of_the_rate_per_second": {"r²SCAN": -10.1, "HSE06": -9.8, "DD-PBE0": -9.9, "HISS": -11.0}, "range_in_decades": 1.2, "H's_rate_over_D's": 1.0}, "250 °C": {"prefactor_THz": 18.0, "log10_of_the_rate_per_second": {"r²SCAN": -3.3, "HSE06": -3.1, "DD-PBE0": -3.2, "HISS": -4.0}, "range_in_decades": 0.9, "H's_rate_over_D's": 1.0}, "400 °C": {"prefactor_THz": 20.0, "log10_of_the_rate_per_second": {"r²SCAN": 0.4, "HSE06": 0.6, "DD-PBE0": 0.5, "HISS": -0.1}, "range_in_decades": 0.7, "H's_rate_over_D's": 1.0}}, "notes": ["At the saddle, a run in relaxed HSE06 failed."]}, {"hop": "the proton moves to another O", "saddles_on_the_way": 2, "H_moves_Å": [2.3], "film's_change": {"furthest_move": "Ti by 1.46 Å", "move_over_0.5_Å": "1 Ti, 11 O and 4 In", "bonds_broken": "10 In–O and 3 Ti–O", "bonds_made": "6 In–O and 3 Ti–O"}, "saddle": {"its_unstable_mode_moves_most": "H", "hydrogen": [{"nearest_O_Å": 1.101, "next_O_Å": 1.4, "between_those_O_Å": 2.49, "nearest_O's_metals": "Ti at 1.89 Å (5 O), In at 2.21 Å (6 O)", "Bader_charge_e": 0.61}], "atoms_within_3.5_Å_of_the_moving_H_xyz": "H 0.00 0.00 0.00; O 1.09 0.07 0.17; O -1.38 0.08 -0.18; In -0.99 1.98 0.81; Ti 1.83 0.21 -1.57; O 0.51 -1.38 -2.08; In 1.02 -0.92 2.15; O -0.33 -2.30 1.07; O 0.37 1.12 -2.29; O -0.16 0.85 2.45; In -1.35 -0.25 -2.26; In 1.20 -2.58 -0.50; In -2.33 -1.75 0.63; O -1.08 2.94 -1.22; O 2.62 1.83 -1.36; O 1.24 3.27 0.09", "imaginary_wavenumber_cm⁻¹": 227}, "end": {"hydrogen_is": "a hydroxyl", "hydrogen": [{"nearest_O_Å": 0.98, "next_O_Å": 1.89, "between_those_O_Å": 2.68, "nearest_O's_metals": "In at 2.20 Å (5 O), In at 2.22 Å (5 O), In at 2.33 Å (6 O)", "Bader_charge_e": 0.59}]}, "end_over_the_start_eV": {"r²SCAN": 1.15, "HSE06": 1.05, "DD-PBE0": 1.06, "HISS": 1.06, "HSE06, relaxed": 1.07}, "barrier_eV": {"r²SCAN": 1.78, "HSE06": 1.8, "DD-PBE0": 1.81, "HISS": 1.95, "HSE06, relaxed": 1.78}, "barrier's_range_across_methods": {"eV": 0.17, "percent_of_their_mean": 9}, "zero-point_change_eV": -0.06, "rates": {"100 °C": {"prefactor_THz": 500.0, "log10_of_the_rate_per_second": {"r²SCAN": -9.3, "HSE06": -9.6, "DD-PBE0": -9.7, "HISS": -11.6, "HSE06, relaxed": -9.3}, "range_in_decades": 2.3, "H's_rate_over_D's": 2.0}, "250 °C": {"prefactor_THz": 310.0, "log10_of_the_rate_per_second": {"r²SCAN": -2.6, "HSE06": -2.9, "DD-PBE0": -2.9, "HISS": -4.3, "HSE06, relaxed": -2.7}, "range_in_decades": 1.6, "H's_rate_over_D's": 1.7}, "400 °C": {"prefactor_THz": 240.0, "log10_of_the_rate_per_second": {"r²SCAN": 1.1, "HSE06": 0.9, "DD-PBE0": 0.9, "HISS": -0.2, "HSE06, relaxed": 1.0}, "range_in_decades": 1.3, "H's_rate_over_D's": 1.5}}}], "notes": ["The search ended while the defect was still finding lower forms, so few of this one's hops were tried."]}, {"charge": "−1", "start": {"hydrogen_is": "H on metal", "hydrogen": [{"nearest_O_Å": 2.348, "its_metals": "In at 1.82 Å (5 O), In at 1.92 Å (5 O)", "Bader_charge_e": -0.41}]}, "search": "22 relaxations at neighbouring places, 12 NEBs and 17 saddles", "ionising": "It can give electrons to the conduction band, as it becomes a hydroxyl. In r²SCAN the lowest such way found has its top 0.61 eV over the start. That is only an upper bound, and has no rate, since the band lies well over its true edge at this k-point. That way is lower than any hop that was found at this charge, so in r²SCAN it would probably ionise first.", "hops": [{"hop": "H moves among the metals", "saddles_on_the_way": 2, "H_moves_Å": [4.95], "film's_change": {"furthest_move": "O by 0.86 Å", "move_over_0.5_Å": "3 O", "bonds_broken": "6 In–O", "bonds_made": "4 In–O"}, "saddle": {"its_unstable_mode_moves_most": "H", "hydrogen": [{"nearest_O_Å": 2.359, "its_metals": "In at 1.91 Å (5 O), In at 2.08 Å (6 O)", "Bader_charge_e": -0.45}], "atoms_within_3.5_Å_of_the_moving_H_xyz": "H 0.00 0.00 0.00; In 1.72 0.73 0.43; In 0.45 -1.75 -1.03; O 1.61 -1.50 0.86; O -1.28 1.95 0.36; O 1.77 -0.18 -1.71; O -1.19 -0.27 -2.16; O -1.48 -0.62 1.90; Ti -1.80 1.30 -1.13; Ti -0.15 -1.85 2.00; O 0.89 1.47 2.40; In -1.37 1.50 2.35; O -0.30 2.35 -2.15; O -3.21 0.16 -0.54; O 0.01 -3.37 0.79", "imaginary_wavenumber_cm⁻¹": 231}, "end": {"hydrogen_is": "H on metal", "hydrogen": [{"nearest_O_Å": 2.399, "its_metals": "In at 1.84 Å (5 O), In at 2.00 Å (5 O)", "Bader_charge_e": -0.47}]}, "end_over_the_start_eV": {"r²SCAN": -0.42, "HSE06": -0.63, "DD-PBE0": -0.61, "HISS": -0.88, "HSE06, relaxed": -0.63}, "barrier_eV": {"r²SCAN": 1.1, "HSE06": 1.13, "DD-PBE0": 1.13, "HISS": 1.22, "HSE06, relaxed": 1.13}, "barrier's_range_across_methods": {"eV": 0.12, "percent_of_their_mean": 10}, "zero-point_change_eV": -0.07, "rates": {"100 °C": {"prefactor_THz": 170.0, "log10_of_the_rate_per_second": {"r²SCAN": -0.6, "HSE06": -1.1, "DD-PBE0": -1.0, "HISS": -2.2, "HSE06, relaxed": -1.1}, "range_in_decades": 1.6, "H's_rate_over_D's": 1.3}, "250 °C": {"prefactor_THz": 130.0, "log10_of_the_rate_per_second": {"r²SCAN": 3.5, "HSE06": 3.2, "DD-PBE0": 3.2, "HISS": 2.4, "HSE06, relaxed": 3.2}, "range_in_decades": 1.1, "H's_rate_over_D's": 1.2}, "400 °C": {"prefactor_THz": 110.0, "log10_of_the_rate_per_second": {"r²SCAN": 5.8, "HSE06": 5.6, "DD-PBE0": 5.6, "HISS": 4.9, "HSE06, relaxed": 5.6}, "range_in_decades": 0.9, "H's_rate_over_D's": 1.2}}}]}], "note_on_the_runs": "A run of rough relaxations has up to four, with the time of all and the steps of the longest.", "run_times": ["rough r²SCAN relaxations of a search, in our DFT code, 25 runs (156 atoms): 87 to 1,291 s each on 4 vCPUs (AMD EPYC, AMD EPYC 9755, Intel Xeon).", "rough r²SCAN bands, with their saddles and descents, in our DFT code, 95 runs (156 atoms): 210 to 7,941 s each on 4 vCPUs (AMD EPYC, AMD EPYC 9755, Intel Xeon).", "r²SCAN saddle search and single point, in our DFT code, 5 runs (156 atoms): 315 to 556 s each on 8 vCPUs (AMD EPYC 9755, Intel Xeon).", "single points in HSE06, DD-PBE0, HISS, with the search for lower states, in our DFT code, 8 runs (156 atoms): 40 to 106 s each on one H100.", "HSE06 saddle search and single point, in our DFT code, 3 runs (156 atoms): 33 to 90 s each on one H100.", "r²SCAN relaxation and single point, in our DFT code, 4 runs (156 atoms): 321 to 392 s each on 8 vCPUs (AMD EPYC 9755, Intel Xeon).", "HSE06 relaxation and single point, in our DFT code, 4 runs (156 atoms): 22 to 23 s each on one H100.", "the whole cell's rough r²SCAN force constants, by finite differences, in our DFT code, 6 runs (156 atoms): 142 to 245 s each on one H100."]}